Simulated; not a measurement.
{"formula": "KAl2VO6", "space_group": "C2/c", "property": "refractive index and optical absorption", "method": {"name": "r²SCAN by independent particles, moved to HSE06's gap, without excitons, local fields, phonons or spin–orbit coupling", "program": "dft", "known_error": "In our tests on 54 crystals with direct gaps over 1.2 eV, it missed the refractive index measured below the gap by 3% on average, while Abbe numbers were about a quarter too high, and absorption near the edge was often only half the measured."}, "notes": ["The onsets share the error of HSE06's gap. In our tests on 35 oxides of early transition metals to which it gave over 4 eV, HSE06's gap was always wider than the measured one, mostly an edge of absorption, by 1.0 eV on average.", "Coordinates of k are in the reciprocal axes of the conventional cell.", "The remaining notes are on the crystal's structure and ground state.", "In a chromate or an alkali metal's vanadate, the gap in r²SCAN can be too wide, as four were by 15 to 23% in our tests."], "values": {"refractive_index_at_long_wavelengths": 1.77, "electronic_permittivity": 3.15, "refractive_index_at_589_nm": 1.81, "refractive_index_at_589_nm_by_polarisation": {"at 13° from a": 1.8, "at 35° from c": 1.81, "along b": 1.83}, "birefringence_at_long_wavelengths": 0.024, "birefringence_at_589_nm": 0.026, "abbe_number": 29, "onset_of_direct_absorption_at_1_per_μm_eV": 4.68, "onset_above_band_gap_eV": 0.07, "onset_of_direct_absorption_at_10_per_μm_eV": 5.14, "direct_absorption_at_589_nm_per_μm": 0, "efficiency_of_an_ideal_solar_cell_0.5_μm_thick_by_direct_absorption_percent": 0.0}, "structure": {"cell": {"a": 8.626, "b": 11.386, "c": 5.99, "beta": 112.55}, "sites": [["K", "4e", 0, 0.1012, 0.25], ["Al", "8f", 0.1219, 0.4284, 0.1517], ["V", "4e", 0, 0.7982, 0.25], ["O", "8f", 0.0732, 0.2826, 0.0085], ["O", "8f", 0.1195, 0.4569, 0.4472], ["O", "8f", 0.1502, 0.1075, 0.7344]], "relaxed_in": "r²SCAN", "starting_structure": "a calculated one from the Alexandria database"}, "ground_state": {"method": "r²SCAN", "program": "dft", "energy_above_hull_meV_per_atom": 60, "magnetic_order": "none"}, "notes_on_the_results": {"notes": ["Every transition is moved up by 1.23 eV, which makes the least direct gap 4.64 eV, as in HSE06. The band gap in HSE06 is 4.61 eV, and without phonons nothing is absorbed between the two.", "The transition across r²SCAN's least direct gap, at the zone-boundary point k = (0, 1, 0), is forbidden or nearly so: its Kane energy 2|p|²/m is under 0.01 eV. The first transition at that point whose mean Kane energy is 1 eV or more lies 0.73 eV higher.", "Some polarisation reaches 1 per μm at 4.66 eV, and at 4.83 eV all of them do, a spread of 0.18 eV. The first polarisation lies at 41° from c and the last along b, 90° apart.", "Up to 12 eV, the mean ε₂, smoothed by 0.1 eV, has 5 peaks, of which the lowest in energy and the most prominent are 3.6 at 5.5 eV, 2.5 at 6.2 eV, 3.1 at 7.5 eV and 2.7 at 9.3 eV."]}, "run_times": {"this_property": ["HSE06 single point with band energies (20 atoms, 24 k-points, bands at 5 k-points): 10 s on 16 vCPUs (AMD EPYC).", "r²SCAN single point with independent-particle optics (20 atoms, 60 k-points, 30-point k-mesh for the optics, 133 bands, k·p interpolation between the k-points): 1.9 min on 4 vCPUs (Intel Xeon).", "r²SCAN single point with independent-particle optics (20 atoms, 60 k-points, 1 k-point for the optics, 42 empty bands): 36 s on 4 vCPUs (Intel Xeon).", "Together these used 13 vCPU-minutes."]}}